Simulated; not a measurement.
{"formula": "Mg2Sn2As3P", "space_group": "C2", "property": "infrared spectrum", "method": {"name": "r²SCAN+rVV10, from the harmonic vibrations at Γ and the Born charges, with the response to a field in r²SCAN", "program": "dft", "known_error": "In our tests of r²SCAN on 200 measured infrared and Raman lines of 41 crystals, half of the frequencies were within 1.6% and nine in ten within 7%, soft ones worst, but no intensity was compared with a measurement."}, "notes": ["By symmetry, the optical modes are 10A + 11B, seen in both Raman and infrared spectra.", "Only a few kinds of bond are examined in naming a mode's motion, so it may also stretch others.", "The lines are at their harmonic, transverse frequencies. Stability away from Γ wasn't calculated. Intensities are areas, averaged over directions and for a mole of the formula as it's written. A relative one has the largest as 100. Brackets give the direction of the field that is absorbed. Only the main shares of the kinetic energy are given.", "The values leave out spin–orbit coupling.", "The remaining notes are on the crystal's structure and ground state.", "The gap in r²SCAN+rVV10 is typically 20 to 30% too narrow, by our tests."], "caution": "Some of these results are doubtful; see the notes after them.", "values": {"infrared_active_lines": 21, "strongest_line_cm-1": 339, "its_intensity_km_per_mol": 368, "total_intensity_km_per_mol": 2297, "highest_polar_longitudinal_frequency_cm-1": 360, "lines": [{"frequency_cm-1": 69, "symmetry": "B (⊥ b)", "relative_intensity": 0, "raman_active": true, "kinetic_energy": "As 42%, Sn 41%"}, {"frequency_cm-1": 70, "symmetry": "A (∥ b)", "relative_intensity": 0, "raman_active": true, "kinetic_energy": "Sn 43%, As 42%"}, {"frequency_cm-1": 94, "symmetry": "B (⊥ b)", "relative_intensity": 5, "raman_active": true, "kinetic_energy": "As 42%, Sn 35%, Mg 19%"}, {"frequency_cm-1": 97, "symmetry": "A (∥ b)", "relative_intensity": 1, "raman_active": true, "kinetic_energy": "As 60%, Sn 27%"}, {"frequency_cm-1": 100, "symmetry": "A (∥ b)", "relative_intensity": 0, "raman_active": true, "kinetic_energy": "Sn 51%, As 29%"}, {"frequency_cm-1": 105, "symmetry": "B (⊥ b)", "relative_intensity": 3, "raman_active": true, "kinetic_energy": "As 40%, Sn 24%, Mg 21%"}, {"frequency_cm-1": 192, "symmetry": "A (∥ b)", "relative_intensity": 2, "raman_active": true, "kinetic_energy": "As 77%, Sn 19%"}, {"frequency_cm-1": 194, "symmetry": "B (⊥ b)", "relative_intensity": 2, "raman_active": true, "kinetic_energy": "As 66%, P 22%"}, {"frequency_cm-1": 205, "symmetry": "B (⊥ b)", "relative_intensity": 2, "raman_active": true, "kinetic_energy": "As 77%"}, {"frequency_cm-1": 207, "symmetry": "B (⊥ b)", "relative_intensity": 5, "raman_active": true, "kinetic_energy": "Sn 52%, As 32%, Mg 15%"}, {"frequency_cm-1": 208, "symmetry": "A (∥ b)", "relative_intensity": 1, "raman_active": true, "kinetic_energy": "Sn 53%, As 34%"}, {"frequency_cm-1": 227, "symmetry": "A (∥ b)", "relative_intensity": 31, "raman_active": true, "kinetic_energy": "As 62%, Sn 37%"}, {"frequency_cm-1": 228, "symmetry": "B (⊥ b)", "relative_intensity": 46, "raman_active": true, "kinetic_energy": "As 66%, Sn 32%"}, {"frequency_cm-1": 242, "symmetry": "A (∥ b)", "relative_intensity": 4, "raman_active": true, "kinetic_energy": "Mg 51%, P 21%, Sn 21%"}, {"frequency_cm-1": 275, "symmetry": "B (⊥ b)", "relative_intensity": 74, "raman_active": true, "kinetic_energy": "Mg 76%, As 23%"}, {"frequency_cm-1": 284, "symmetry": "A (∥ b)", "relative_intensity": 3, "raman_active": true, "kinetic_energy": "Mg 74%, As 21%"}, {"frequency_cm-1": 286, "symmetry": "B (⊥ b)", "relative_intensity": 78, "raman_active": true, "kinetic_energy": "Mg 72%, As 27%"}, {"frequency_cm-1": 289, "symmetry": "A (∥ b)", "relative_intensity": 82, "raman_active": true, "kinetic_energy": "Mg 76%, As 24%"}, {"frequency_cm-1": 322, "symmetry": "B (⊥ b)", "relative_intensity": 91, "raman_active": true, "kinetic_energy": "P 86%", "motion": "stretches Sn–P"}, {"frequency_cm-1": 339, "symmetry": "B (⊥ b)", "relative_intensity": 100, "raman_active": true, "kinetic_energy": "Mg 50%, P 47%", "motion": "stretches Mg–P"}, {"frequency_cm-1": 344, "symmetry": "A (∥ b)", "relative_intensity": 94, "raman_active": true, "kinetic_energy": "P 58%, Mg 37%", "motion": "stretches Mg–P"}]}, "structure": {"cell": {"a": 13.186, "b": 6.044, "c": 6.004, "beta": 116.86}, "sites": [["Mg", "4c", 0.121, 0, 0.8629], ["Sn", "4c", 0.1242, 0.5105, 0.3777], ["As", "2a", 0, 0.2578, 0], ["As", "4c", 0.2502, 0.2579, 0.7533], ["P", "2b", 0, 0.7493, 0.5]], "relaxed_in": "r²SCAN+rVV10", "starting_structure": "a calculated one from the Open Quantum Materials Database"}, "ground_state": {"method": "r²SCAN+rVV10", "program": "dft", "energy_above_hull_meV_per_atom": 2, "magnetic_order": "none"}, "notes_on_the_results": {"notes": ["The second strongest line, at 344 cm⁻¹, is 94% as strong as the strongest, so a small error could make them change places.", "The Born charges, as means over directions and each element's atoms, are 1.86 for Mg, 2.52 for Sn, −2.10 for As and −2.48 for P."]}, "run_times": {"this_property": ["r²SCAN+rVV10 finite-difference Γ-point phonons with their ground state (8 atoms, 120 k-points): 88 s on 16 vCPUs (AMD EPYC).", "r²SCAN DFPT permittivity and Born charges with their ground state (8 atoms, 120 k-points, 8×8×8 k-mesh for the density and further k-points of its own for the field's response): 5.4 min on 16 vCPUs (Intel Xeon).", "Together these used 1.8 vCPU-hours."]}}